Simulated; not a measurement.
{"formula": "Ba(AsF6)(BF4)", "space_group": "Pnma", "property": "spin–orbit splittings at the band edges", "method": {"name": "r²SCAN with spin–orbit coupling", "program": "dft", "known_error": "In our tests on 11 semiconductors with no atom heavier than tellurium, r²SCAN's split-off energies were typically 5% under the measured ones (in Carrier and Wei, arXiv:cond-mat/0403409), while its gaps are usually too narrow, and its spin splittings have had only one test against measurement (Sakano et al., arXiv:1205.3005)."}, "notes": ["The bands, and so the gap, were made self-consistent with spin–orbit coupling, with no atom moved.", "The crystal has an inversion, which with time reversal keeps every level twofold, so no band's spins are split.", "The remaining notes are on the crystal's structure and ground state.", "A crystal with this formula and space group has been made, but this one began from another, predicted structure, and needn't have the same arrangement of atoms.", "The gap of a halide in r²SCAN is typically 25 to 35% too narrow, by our tests."], "caution": "The crystal's structure or ground state is in some doubt; see the notes after the results.", "structure": {"cell": {"a": 10.522, "b": 6.344, "c": 11.95}, "sites": [["Ba", "4c", 0.2372, 0.25, 0.1106], ["B", "4c", 0.3603, 0.25, 0.4281], ["As", "4c", 0.4817, 0.25, 0.801], ["F", "4c", 0.077, 0.25, 0.815], ["F", "4c", 0.3865, 0.25, 0.9203], ["F", "4c", 0.3245, 0.25, 0.3153], ["F", "4c", 0.4927, 0.25, 0.4353], ["F", "8d", 0.0756, 0.0551, 0.6368], ["F", "8d", 0.1151, 0.5554, 0.2428], ["F", "8d", 0.1887, 0.5709, 0.9807]], "relaxed_in": "r²SCAN", "starting_structure": "a calculated one from the Open Quantum Materials Database"}, "values": {"r²SCAN_gap_without_the_coupling_eV": 6.57, "r²SCAN_gap_with_the_coupling_eV": 6.57, "valence_top_at": "Γ", "conduction_bottom_at": "Γ", "valence_spin_splitting_meV": 0, "valence_spin_splitting_coefficient_α_eV_Å": 0, "conduction_spin_splitting_meV": 0, "conduction_spin_splitting_coefficient_α_eV_Å": 0}, "ground_state": {"method": "r²SCAN", "program": "dft", "energy_above_hull_meV_per_atom": 0, "magnetic_order": "none"}, "notes_on_the_results": {"notes": ["Without the coupling, neither edge is a threefold level that lies clear of the other bands, so no split-off energy is given.", "The remaining notes are on the crystal's structure and ground state.", "The crystal's relaxation moved far from the starting structure."]}, "run_times": {"this_property": ["r²SCAN+SOC single point with band energies (52 atoms, 12 k-points, with a search for the band edges over many further k-points): 60 s on 16 vCPUs (AMD EPYC)."]}}